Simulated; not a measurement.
{"formula": "SrZn3(CO3)4", "space_group": "R32", "property": "effective masses", "method": {"name": "r²SCAN without spin–orbit coupling or phonons, as the bare bands' conductivity masses, averaged over each edge's carriers at 300 K", "program": "The DFT code and BoltzTraP2 26.3.1", "known_error": "We have no test on bands as narrow as its holes', whose masses depend strongly on the functional, and whose real carriers often hop as small polarons, while in our tests the electrons' masses of 12 semiconductors were 8% off HSE06's."}, "notes": ["A carrier's mass is the harmonic mean over directions.", "The distance to the next band is the least at one k-point, among the states within 0.1 eV of the edge.", "Coordinates of k are in the reciprocal axes of the conventional cell.", "The remaining notes are on the crystal's structure and ground state.", "The gap in r²SCAN is typically 20 to 30% too narrow, by our tests."], "values": {"electron_mass_mₑ": 1.0, "electron_masses_by_direction_mₑ": {"in the ab plane": 0.82, "along c": 2.1}, "electron_density_of_states_mass_mₑ": 1.7, "effective_density_of_conduction_states_at_300_K_per_cm3": 5.6e+19, "conduction_bottom_at": "near k = (0, 0, 0.72)", "distance_to_the_next_conduction_band_eV": 0.68, "hole_mass_mₑ": 3.4, "hole_masses_by_direction_mₑ": {"in the ab plane": 2.7, "along c": 7.7}, "hole_density_of_states_mass_mₑ": 3.5, "effective_density_of_valence_states_at_300_K_per_cm3": 1.7e+20, "valence_top_at": "zone-boundary point k = (0, 1, 0.5)", "distance_to_the_next_valence_band_eV": 0.3}, "structure": {"cell": {"a": 9.602, "c": 7.932}, "sites": [["Sr", "3a", 0, 0, 0], ["Zn", "9d", 0.5419, 0, 0], ["C", "3b", 0, 0, 0.5], ["C", "9e", 0.4543, 0, 0.5], ["O", "9e", 0.5895, 0, 0.5], ["O", "9e", 0.8657, 0, 0.5], ["O", "18f", 0.0096, 0.2099, 0.1882]], "relaxed_in": "r²SCAN", "starting_structure": "a calculated one from the Alexandria database"}, "ground_state": {"method": "r²SCAN", "program": "dft", "energy_above_hull_meV_per_atom": 29, "magnetic_order": "none"}, "run_times": {"this_property": ["r²SCAN single point with band energies, 2 runs (20 atoms, 54 k-points): 10 s (bands at 1 k-point) and 18 s (bands at 40 k-points) on 4 vCPUs (AMD EPYC).", "r²SCAN single point with band energies, 4 runs (20 atoms, 54 k-points): from 17 s to 27 s (both of those: bands at 320 k-points) on 16 vCPUs (AMD EPYC), summing to 84 s.", "BoltzTraP2, band interpolation and Boltzmann transport (20 atoms, 4 bands, 344 irreducible k-points): 4 s on 4 vCPUs (AMD EPYC).", "Together these used 25 vCPU-minutes."]}}